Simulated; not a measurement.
{"material": "amorphous SiO₂/largely crystalline HfO₂ with an oxide layer of 75% Lu and 25% V", "family": "dipole layers between amorphous silica and largely crystalline hafnia", "design": {"dopant": "Lu", "codopant": "V", "share": 25}, "added_cations_1e14_per_cm2": {"Lu": 5.44, "V": 1.81}, "method": "Learned potentials made this structure. NEP89 quenched the two films, and PET-MAD relaxed them, and then, with every mass set to 25 u, melted the middle of the stack at 5000 K, held it at 3200 K for 4.5 ps, cooled it to 1400 K in 9 ps and then to 100 K, and relaxed it. r²SCAN at 500 eV (PAW, Γ point, dipole correction) then relaxed it for up to 12 steps, towards 0.12 eV/Å. Atoms tagged 0 stayed where the potentials put them, and those tagged 2 moved as one body. The undoped stacks' and crystalline oxides' values were calculated beforehand in the DFT code, with the same PAW files. A threshold shift is the vacuum step of a blank, which is the same stack with a layer of HfO₂, less this stack's.", "check_against_measurements": "This method missed its check: for six elements, differences between mean shifts were 0.32 V off, where 0.25 was allowed and predicting no change gives 0.44. That supports a large change's direction, and not its size. The other quantities are unchecked. No measured shift was compared for Lu. No measured shift was compared for V.", "limits": "There is no silicon channel, gate metal or fixed charge, and the layer was put at the interface by hand. The potentials have no explicit long-range electrostatics. PET-MAD's energies favour large dipoles more than r²SCAN's do, so it probably exaggerates differences between layers. The slab's free faces can set its gap. The melt's height is fixed by an assumed volume for each oxide, which the added thickness mostly repeats.", "note": "This is one small glass. Its step scatters from glass to glass by 0.6 to 1.2 V, depending on the layer, so only the mean of many is a prediction. A state's shares are as the DFT code divides it among the atoms, and another division would give other shares.", "zero_of_the_shifts": "The blank only adds HfO₂ to HfO₂, which should shift nothing, yet its vacuum step lies 0.26 ± 0.05 V from that of the stack with no layer, for an unknown cause. So the zero of these shifts is unsure by about that much, and those from the blank were mostly more negative than the measured ones. This layer's mean shift is negative from the blank and positive from the stack with no layer, so the calculation doesn't show which way it moves a threshold.", "threshold_shift_of_all_cells_V": {"mean": -0.107, "standard_error": 0.081, "cells": 127, "mean_from_the_stack_with_no_layer": 0.166}, "r2SCAN": {"vacuum_step_hafnia_less_silica_eV": -4.346, "slab_gap_eV": 0.317, "highest_filled_state_shares": {"Si": 0.04, "O": 0.87, "Hf": 0.0, "Lu": 0.08, "V": 0.0}, "lowest_empty_state_shares": {"Si": 0.0, "O": 0.28, "Hf": 0.02, "Lu": 0.01, "V": 0.7}, "threshold_shift_V": 2.429, "largest_force_left_eV_per_angstrom": 0.084, "dopants": {"Lu": {"effective_coordination_number": 5.02, "oxygen_bond_angstrom": 2.186, "share_of_its_oxygens_on_Si": 0.45, "share_of_its_oxygens_on_Hf": 0.59}, "V": {"effective_coordination_number": 3.79, "oxygen_bond_angstrom": 1.722, "share_of_its_oxygens_on_Si": 0.14, "share_of_its_oxygens_on_Hf": 0.43}}, "Si_O_Si_bridges": 40, "oxygens_on_one_Si": 16, "O_O_bonds": 0}, "structure_from_the_learned_potentials": {"cell_angstrom": [10.5, 10.5, 29.0], "elements": "Si Si O O Si O Si O O O O O Si O O O Si O O O O Si O O Si O O O O O Si O O O O O O Si O O Si O O O Si O O O O O O Si O Si O O O Si O Si Si O Si Si Si Si Si O Si O Si O O O O Hf O Hf O O Hf O O Hf Hf Hf O Hf Hf O Hf O O O O O O O O Hf Hf O O O Hf Hf O Hf O O O O O Hf O O Hf Hf O O O Hf O O O O O Hf O O O Hf Hf O O O O Hf Hf Hf O O O O Lu O O O O Lu O O O V O O O Lu O O Lu Lu O O Lu V", "tags": "1110110010101001010011110011100110001110111001110010000001111010000001102221222211111211211112222121222122122211211222111121112111222122112121211111111111111111111111", "positions_angstrom": [[10.095, 9.707, 9.92], [0.262, 5.53, 11.944], [10.306, 0.341, 8.729], [8.092, 8.083, 7.617], [0.036, 2.036, 8.773], [7.116, 6.456, 10.88], [3.524, 4.917, 7.642], [3.116, 3.634, 6.698], [3.526, 10.353, 10.621], [4.098, 6.416, 5.151], [4.502, 5.813, 11.54], [0.769, 2.7, 5.722], [6.92, 4.066, 14.052], [2.774, 8.664, 6.121], [2.64, 6.227, 7.284], [7.729, 1.496, 9.426], [5.498, 5.743, 5.783], [3.258, 4.556, 15.846], [1.29, 6.825, 5.195], [4.812, 10.078, 5.715], [3.031, 7.619, 10.408], [3.166, 5.986, 10.606], [1.786, 5.531, 11.375], [5.761, 9.496, 9.679], [6.309, 0.128, 5.909], [5.06, 5.32, 7.29], [2.648, 9.162, 12.633], [0.059, 6.875, 12.88], [3.358, 5.01, 9.294], [6.863, 2.955, 7.352], [2.055, 2.389, 6.678], [5.104, 1.591, 9.143], [8.246, 9.064, 18.378], [10.346, 6.828, 7.536], [1.585, 2.335, 8.236], [8.13, 5.674, 8.63], [10.219, 1.576, 13.716], [9.728, 0.301, 14.633], [5.974, 7.955, 12.482], [6.619, 6.899, 5.727], [0.527, 3.051, 13.878], [10.322, 2.468, 10.282], [9.394, 8.168, 9.645], [3.594, 10.123, 8.15], [2.75, 7.057, 5.89], [9.64, 5.586, 10.778], [7.586, 2.791, 13.236], [9.083, 10.225, 11.059], [6.418, 1.572, 5.15], [9.166, 7.465, 5.295], [7.577, 3.86, 10.703], [3.431, 10.082, 6.544], [10.021, 4.987, 5.784], [7.791, 7.989, 6.01], [2.642, 0.963, 6.18], [6.151, 4.342, 5.176], [6.517, 0.387, 7.494], [2.578, 9.089, 10.95], [1.064, 9.342, 10.514], [4.589, 0.037, 9.375], [5.941, 6.415, 12.066], [9.66, 3.036, 7.705], [8.093, 5.254, 10.255], [9.029, 7.041, 8.456], [10.364, 6.546, 5.925], [6.956, 3.012, 5.719], [6.589, 1.735, 8.38], [8.534, 3.008, 5.323], [9.867, 3.431, 6.13], [10.473, 4.168, 12.829], [10.477, 7.756, 14.233], [7.341, 9.453, 5.456], [5.933, 7.408, 23.844], [8.325, 9.157, 21.837], [3.126, 0.407, 23.792], [6.484, 1.182, 13.82], [5.604, 2.158, 22.033], [9.742, 0.404, 22.322], [5.932, 0.408, 23.844], [3.076, 9.158, 21.835], [8.664, 7.416, 17.017], [7.167, 4.118, 19.775], [2.08, 3.96, 19.872], [3.611, 2.899, 14.876], [8.136, 2.42, 19.719], [7.077, 9.157, 23.422], [1.721, 7.934, 19.535], [1.934, 7.62, 16.915], [4.491, 7.407, 22.318], [4.37, 0.915, 13.851], [0.974, 2.262, 19.922], [0.339, 3.517, 15.407], [2.119, 0.107, 14.944], [5.604, 5.657, 22.032], [3.075, 2.158, 21.835], [0.684, 0.404, 23.848], [3.075, 5.66, 21.835], [7.036, 6.287, 17.841], [8.374, 3.908, 23.796], [8.13, 5.886, 19.669], [1.829, 5.654, 23.422], [5.933, 3.908, 23.846], [0.354, 9.156, 22.034], [1.833, 0.404, 19.387], [7.078, 5.656, 23.423], [1.828, 2.155, 23.422], [6.759, 8.27, 16.16], [7.078, 2.156, 23.423], [0.683, 3.905, 23.85], [3.124, 3.907, 23.79], [4.03, 5.108, 18.8], [5.304, 8.911, 18.404], [8.325, 2.158, 21.838], [5.25, 6.712, 18.52], [6.797, 0.424, 12.16], [3.125, 7.408, 23.794], [9.741, 7.405, 22.323], [4.492, 3.908, 22.318], [0.989, 2.659, 17.958], [9.823, 3.578, 20.194], [6.704, 7.336, 20.079], [2.424, 6.003, 19.848], [0.353, 5.655, 22.036], [4.727, 0.018, 20.258], [9.58, 7.287, 20.271], [4.061, 7.376, 20.159], [0.352, 2.156, 22.037], [2.619, 3.974, 17.61], [9.358, 5.742, 17.963], [9.833, 0.731, 20.164], [0.685, 7.405, 23.847], [1.83, 9.154, 23.421], [9.741, 3.905, 22.323], [4.113, 7.33, 16.983], [8.374, 7.408, 23.797], [8.374, 0.406, 23.795], [7.136, 0.71, 19.296], [6.574, 9.413, 19.931], [4.492, 0.409, 22.319], [3.245, 9.392, 19.485], [5.603, 9.158, 22.032], [8.507, 2.352, 17.737], [8.325, 5.659, 21.837], [2.742, 9.444, 17.478], [7.929, 0.4, 17.146], [5.778, 0.129, 16.408], [8.067, 0.411, 14.86], [4.305, 8.945, 14.933], [2.113, 2.817, 13.629], [9.291, 4.011, 16.67], [10.107, 0.411, 16.233], [1.707, 5.81, 17.868], [9.299, 7.161, 15.194], [3.32, 10.007, 13.983], [6.436, 5.343, 13.217], [0.053, 8.274, 17.447], [3.239, 2.143, 16.695], [10.314, 9.078, 19.448], [7.793, 4.407, 15.337], [5.584, 3.137, 14.505], [8.506, 2.005, 11.21], [7.174, 9.063, 11.039], [1.395, 7.642, 15.05], [10.119, 9.354, 14.0], [1.624, 0.746, 17.002], [5.299, 8.987, 16.437]]}, "structure_after_r2SCAN": {"cell_angstrom": [10.5, 10.5, 29.0], "elements": "Si Si O O Si O Si O O O O O Si O O O Si O O O O Si O O Si O O O O O Si O O O O O O Si O O Si O O O Si O O O O O O Si O Si O O O Si O Si Si O Si Si Si Si Si O Si O Si O O O O Hf O Hf O O Hf O O Hf Hf Hf O Hf Hf O Hf O O O O O O O O Hf Hf O O O Hf Hf O Hf O O O O O Hf O O Hf Hf O O O Hf O O O O O Hf O O O Hf Hf O O O O Hf Hf Hf O O O O Lu O O O O Lu O O O V O O O Lu O O Lu Lu O O Lu V", "tags": "1110110010101001010011110011100110001110111001110010000001111010000001102221222211111211211112222121222122122211211222111121112111222122112121211111111111111111111111", "positions_angstrom": [[10.098, 9.709, 9.868], [0.269, 5.457, 11.883], [10.29, 0.346, 8.695], [8.092, 8.083, 7.617], [0.038, 2.039, 8.746], [7.161, 6.413, 10.895], [3.524, 4.917, 7.642], [3.116, 3.634, 6.698], [3.567, 10.276, 10.623], [4.098, 6.416, 5.151], [4.521, 5.792, 11.535], [0.769, 2.7, 5.722], [6.916, 3.968, 13.98], [2.774, 8.664, 6.121], [2.64, 6.227, 7.284], [7.785, 1.475, 9.358], [5.498, 5.743, 5.783], [3.219, 4.362, 15.624], [1.29, 6.825, 5.195], [4.812, 10.078, 5.715], [3.041, 7.546, 10.324], [3.188, 5.928, 10.587], [1.816, 5.477, 11.395], [5.775, 9.425, 9.639], [6.309, 0.128, 5.909], [5.06, 5.32, 7.29], [2.534, 9.019, 12.515], [-0.047, 6.848, 12.71], [3.368, 4.954, 9.294], [6.863, 2.955, 7.352], [2.055, 2.389, 6.678], [5.139, 1.556, 9.197], [7.922, 8.742, 18.18], [10.346, 6.828, 7.536], [1.585, 2.335, 8.236], [8.13, 5.674, 8.63], [10.144, 1.592, 13.858], [9.583, 0.207, 14.551], [6.013, 7.916, 12.472], [6.619, 6.899, 5.727], [0.566, 3.005, 13.879], [10.35, 2.466, 10.27], [9.358, 8.161, 9.661], [3.594, 10.123, 8.15], [2.75, 7.057, 5.89], [9.666, 5.435, 10.716], [7.569, 2.701, 13.153], [9.137, 10.215, 11.056], [6.418, 1.572, 5.15], [9.166, 7.465, 5.295], [7.529, 3.824, 10.668], [3.431, 10.082, 6.544], [10.021, 4.987, 5.784], [7.791, 7.989, 6.01], [2.642, 0.963, 6.18], [6.151, 4.342, 5.176], [6.517, 0.387, 7.494], [2.581, 9.018, 10.812], [1.087, 9.294, 10.359], [4.622, -0.004, 9.355], [5.966, 6.375, 12.057], [9.66, 3.036, 7.705], [8.096, 5.197, 10.218], [9.029, 7.041, 8.456], [10.364, 6.546, 5.925], [6.956, 3.012, 5.719], [6.589, 1.735, 8.38], [8.534, 3.008, 5.323], [9.867, 3.431, 6.13], [10.504, 4.164, 12.901], [10.275, 7.703, 14.052], [7.341, 9.453, 5.456], [5.567, 7.116, 23.639], [7.959, 8.865, 21.632], [2.759, 0.115, 23.587], [6.425, 1.095, 13.612], [5.238, 1.866, 21.828], [9.376, 0.112, 22.117], [5.566, 0.116, 23.64], [2.71, 8.867, 21.63], [8.361, 7.098, 16.761], [6.76, 3.844, 19.598], [1.664, 3.704, 19.727], [3.618, 2.672, 14.719], [7.74, 2.158, 19.525], [6.71, 8.865, 23.217], [1.411, 7.673, 19.278], [1.638, 7.412, 16.761], [4.125, 7.116, 22.113], [4.329, 0.751, 13.775], [0.652, 1.977, 19.716], [0.548, 3.512, 15.457], [1.985, -0.051, 14.774], [5.238, 5.365, 21.827], [2.709, 1.867, 21.63], [0.317, 0.112, 23.643], [2.709, 5.369, 21.63], [6.713, 6.011, 17.658], [8.007, 3.617, 23.591], [7.787, 5.585, 19.45], [1.462, 5.363, 23.218], [5.566, 3.617, 23.641], [-0.013, 8.864, 21.83], [1.577, 0.173, 19.205], [6.712, 5.365, 23.218], [1.462, 1.864, 23.217], [6.476, 7.961, 15.948], [6.711, 1.865, 23.218], [0.317, 3.614, 23.645], [2.757, 3.616, 23.586], [3.623, 4.833, 18.538], [4.996, 8.596, 18.237], [7.959, 1.867, 21.633], [4.911, 6.405, 18.318], [6.78, 0.354, 11.989], [2.759, 7.116, 23.589], [9.374, 7.113, 22.118], [4.126, 3.617, 22.113], [0.609, 2.373, 17.766], [9.431, 3.289, 19.996], [6.372, 7.027, 19.903], [2.083, 5.68, 19.597], [-0.013, 5.364, 21.831], [4.404, -0.263, 20.073], [9.235, 6.996, 20.078], [3.724, 7.071, 19.968], [-0.014, 1.864, 21.832], [2.2, 3.79, 17.153], [9.046, 5.44, 17.783], [9.516, 0.422, 19.974], [0.318, 7.114, 23.642], [1.463, 8.862, 23.216], [9.374, 3.613, 22.118], [3.802, 7.069, 16.797], [8.008, 7.116, 23.592], [8.008, 0.114, 23.59], [6.837, 0.4, 19.13], [6.262, 9.096, 19.734], [4.126, 0.117, 22.114], [2.938, 9.11, 19.29], [5.237, 8.866, 21.827], [8.174, 2.088, 17.568], [7.959, 5.368, 21.632], [2.48, 9.207, 17.293], [7.682, 0.113, 16.989], [5.562, -0.168, 16.342], [7.922, 0.29, 14.73], [4.092, 8.712, 14.766], [2.091, 2.637, 13.514], [9.248, 3.666, 16.633], [9.91, 0.176, 16.163], [1.328, 5.576, 17.625], [9.042, 7.114, 14.943], [3.208, 9.868, 13.825], [6.448, 5.288, 13.213], [-0.292, 7.967, 17.251], [3.004, 1.959, 16.504], [9.97, 8.775, 19.228], [7.846, 4.261, 15.255], [5.569, 3.043, 14.424], [8.522, 1.973, 11.133], [7.238, 8.949, 10.936], [1.157, 7.537, 14.913], [9.985, 9.314, 13.83], [1.445, 0.522, 16.839], [5.041, 8.709, 16.265]]}, "run_times": ["melt and quench of 2 cells with the learned potential PET-MAD, 64 runs (166 atoms): 2,154 to 5,784 s each on 4 vCPUs (AMD EPYC, Intel Xeon).", "r²SCAN relaxation, 128 runs (166 atoms): 105 to 1,331 s each on 16 vCPUs (AMD EPYC, Intel Xeon).", "HSE06 single point, 4 runs (166 atoms): 448 to 877 s each on 16 vCPUs (AMD EPYC, Intel Xeon)."]}